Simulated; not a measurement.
{"formula": "Tl2SnClF5", "space_group": "I4mm", "property": "spin–orbit splittings at the band edges", "method": {"name": "r²SCAN with spin–orbit coupling", "program": "dft", "known_error": "In our tests on 11 semiconductors with no atom heavier than tellurium, r²SCAN's split-off energies were typically 5% under the measured ones (in Carrier and Wei, arXiv:cond-mat/0403409), while its gaps are usually too narrow, and its spin splittings have had only one test against measurement (Sakano et al., arXiv:1205.3005)."}, "notes": ["The bands, and so the gap, were made self-consistent with spin–orbit coupling, with no atom moved.", "Coordinates of k are in the reciprocal axes of the conventional cell.", "The remaining notes are on the crystal's structure and ground state.", "Without spin–orbit coupling, the gap in r²SCAN+rVV10 of a halide of Tl or Pb is typically about 10% too narrow.", "With spin–orbit coupling a gap in r²SCAN+rVV10 is usually too narrow, so it needn't be nearer the real one than the gap without."], "caution": "The crystal's structure or ground state is in some doubt; see the notes after the results.", "values": {"r²SCAN_gap_without_the_coupling_eV": 4.27, "r²SCAN_gap_with_the_coupling_eV": 4.06, "valence_top_at": "zone-boundary point k = (0.5, 0.5, 0)", "conduction_bottom_at": "near k = (0.02, 0.02, 1)", "valence_spin_splitting_meV": 0, "valence_spin_splitting_coefficient_α_eV_Å": "under 0.05", "conduction_spin_splitting_meV": 10, "conduction_spin_splitting_coefficient_α_eV_Å": 0.17}, "structure": {"cell": {"a": 6.462, "c": 8.181}, "sites": [["Tl", "4b", 0, 0.5, 0], ["Sn", "2a", 0, 0, 0.2463], ["Cl", "2a", 0, 0, 0.9527], ["F", "2a", 0, 0, 0.4858], ["F", "8c", 0.2166, 0.2166, 0.2466]], "relaxed_in": "r²SCAN+rVV10", "starting_structure": "a calculated one from the Alexandria database"}, "ground_state": {"method": "r²SCAN+rVV10", "program": "dft", "energy_above_hull_meV_per_atom": 46, "magnetic_order": "none"}, "notes_on_the_results": {"notes": ["Without the coupling, neither edge is a threefold level that lies clear of the other bands, so no split-off energy is given.", "Spins at the valence edge: the band's two branches lie within 1 meV of each other. Near the zone-boundary point k = (0.5, 0.5, 0) they have no splitting that is linear in k, or one with a coefficient under 0.05 eV Å. The fit gives about 0.013, which is too small to be resolved here.", "Spins at the conduction edge: the band's two branches lie 9.8 meV apart. The edge lies 0.029 Å⁻¹ from the zone-boundary point k = (0, 0, 1), where time reversal makes them meet, and 2.4 meV lower than the band there. Near that point they part by 2αk, with a linear coefficient α of 0.17 eV Å across [0 0 1] and next to nothing along it. The spins circle round the point at right angles to k, in Rashba's pattern. Their component along any one axis makes up at most 50% of their squared length, with each direction of k weighted by its splitting squared. Rashba's pattern makes up 100% of the spins' squared length, with the same weights.", "The remaining notes are on the crystal's structure and ground state.", "The crystal's strongest bonds, judged by their lengths, formed layers before its relaxation, and now form a three-dimensional network."]}, "run_times": {"this_property": ["r²SCAN single point, 2 runs (9 atoms): 5 s (75 k-points) and 17 s (6×6×6 k-mesh) on 4 vCPUs (Intel Xeon).", "r²SCAN single point with band energies, 3 runs (9 atoms, 75 k-points): from 13 s (bands at 59 k-points) to 17 s (bands at 25 k-points) on 4 vCPUs (Intel Xeon), summing to 45 s.", "r²SCAN+SOC single point with band energies (9 atoms, 75 k-points, with a search for the band edges over many further k-points): 31 s on 16 vCPUs (Intel Xeon).", "Together these used 13 vCPU-minutes."]}}